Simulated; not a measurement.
{"formula": "NaGaSi3O8", "space_group": "P-1", "property": "electric field gradients and quadrupole couplings", "method": {"name": "r²SCAN", "program": "dft", "known_error": "In our tests on 74 crystals, 83 quadrupole couplings of various elements lay typically 10% from the measured ones, and within 25% four times in five, though small ones can be far off."}, "notes": ["The gradients are for atoms at rest. Vzz is the tensor's principal value of largest size. A coupling is the size of eQVzz/h, for the isotope's tabulated quadrupole moment Q (Stone, IAEA, INDC(NDS)-0833, 2021). A site's number counts its element's sites in the structure's order.", "The remaining notes are on the crystal's structure and ground state.", "The gap in r²SCAN is typically 20 to 30% too narrow, by our tests."], "caution": "Some of these results are doubtful; see the notes after them.", "values": {"sites": {"Na": {"Vzz_1e21_V_per_m2": 1.21, "asymmetry": 0.67, "isotope": "23Na", "quadrupole_coupling_size_MHz": 3.04, "highest_NQR_line_MHz": 1.63}, "Ga": {"Vzz_1e21_V_per_m2": -2.94, "asymmetry": 0.96, "Vzz_axis": "at 12° to its shortest bond (to O)", "isotope": "69Ga", "quadrupole_coupling_size_MHz": 12.2, "highest_NQR_line_MHz": 6.95}, "Si1": {"Vzz_1e21_V_per_m2": -1.65, "asymmetry": 0.73}, "Si2": {"Vzz_1e21_V_per_m2": -1.58, "asymmetry": 0.69}, "Si3": {"Vzz_1e21_V_per_m2": -2.38, "asymmetry": 0.75}, "O1": {"Vzz_1e21_V_per_m2": 7.67, "asymmetry": 0.45, "isotope": "17O", "quadrupole_coupling_size_MHz": 4.75, "highest_NQR_line_MHz": 1.37}, "O2": {"Vzz_1e21_V_per_m2": 7.79, "asymmetry": 0.53, "isotope": "17O", "quadrupole_coupling_size_MHz": 4.82, "highest_NQR_line_MHz": 1.38}, "O3": {"Vzz_1e21_V_per_m2": 8.61, "asymmetry": 0.31, "isotope": "17O", "quadrupole_coupling_size_MHz": 5.33, "highest_NQR_line_MHz": 1.57}, "O4": {"Vzz_1e21_V_per_m2": 9.53, "asymmetry": 0.03, "isotope": "17O", "quadrupole_coupling_size_MHz": 5.9, "highest_NQR_line_MHz": 1.77}, "O5": {"Vzz_1e21_V_per_m2": 7.81, "asymmetry": 0.66, "isotope": "17O", "quadrupole_coupling_size_MHz": 4.83, "highest_NQR_line_MHz": 1.35}, "O6": {"Vzz_1e21_V_per_m2": 7.77, "asymmetry": 0.52, "isotope": "17O", "quadrupole_coupling_size_MHz": 4.81, "highest_NQR_line_MHz": 1.38}, "O7": {"Vzz_1e21_V_per_m2": 7.65, "asymmetry": 0.57, "isotope": "17O", "quadrupole_coupling_size_MHz": 4.74, "highest_NQR_line_MHz": 1.35}, "O8": {"Vzz_1e21_V_per_m2": 9.23, "asymmetry": 0.13, "isotope": "17O", "quadrupole_coupling_size_MHz": 5.71, "highest_NQR_line_MHz": 1.71}}}, "structure": {"cell": {"a": 7.222, "b": 7.425, "c": 7.787, "alpha": 115.39, "beta": 107.29, "gamma": 100.45}, "sites": [["Na", "2i", 0.1463, 0.2767, 0.249], ["Ga", "2i", 0.2043, 0.8406, 0.18], ["Si", "2i", 0.2424, 0.1797, 0.823], ["Si", "2i", 0.3098, 0.5833, 0.8016], ["Si", "2i", 0.3606, 0.7904, 0.5565], ["O", "2i", 0.0428, 0.1135, 0.8648], ["O", "2i", 0.181, 0.7085, 0.9113], ["O", "2i", 0.2247, 0.3322, 0.7243], ["O", "2i", 0.2666, 0.9702, 0.6609], ["O", "2i", 0.2654, 0.6896, 0.3063], ["O", "2i", 0.2792, 0.5894, 0.5878], ["O", "2i", 0.3897, 0.1149, 0.3302], ["O", "2i", 0.444, 0.3093, 0.0469]], "relaxed_in": "r²SCAN", "starting_structure": "a calculated one from the Open Quantum Materials Database"}, "ground_state": {"method": "r²SCAN", "program": "dft", "energy_above_hull_meV_per_atom": 1, "magnetic_order": "none"}, "notes_on_the_results": {"notes": ["By Löwdin's projections, Ga's p orbital along the axis of Vzz holds 0.42 electrons, and the two across it 0.40 each on average. These counts move charge from anions to cations, so they compare only between sites with like neighbours, and to about 0.03 electron. In our tests an imbalance of under 0.2 electron followed the gradient poorly.", "Where the asymmetry is near 1, Vzz's sign and axis say little."]}, "run_times": {"this_property": ["r²SCAN single point with electric field gradients (26 atoms, 5×5×5 k-mesh): 10 s on 16 vCPUs (Intel Xeon).", "r²SCAN single point (26 atoms, 5×5×5 k-mesh): 19 s on 16 vCPUs (Intel Xeon).", "Together these used 7.7 vCPU-minutes."]}}